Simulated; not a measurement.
{"series": "Core levels of the products of the adsorption of O3 on the metals, nitrides and oxides that meet in selective deposition", "what_changes": "the surface", "about": "These values are gathered from the members' own records, and the series may have further members that aren't given here. A pair of members is compared in the methods that have both. The methods disagree on it if two put it in opposite orders, each by more than any stated margin, and it's otherwise too close to tell if one is within that margin. Signs are counted likewise. A percentage is null where the mean size is within the margin. Agreement between methods doesn't show that they're right.", "quantities": [{"quantity": "O 1s binding energy from the Fermi level, in eV", "methods_and_checks": ["Plane-wave PAW DFT in VASP 6.6.1, as the difference of total energies with and without a core hole, corrected on a surface for the hole's periodic images. Each functional takes the same structure, which r²SCAN+rVV10 in our DFT code relaxed, mostly from a learned potential's proposal. Each element's binding energies are tied to one measured line, so the functionals' agreement on their size shows little, and it's their changes between members that test them. The runs have a frozen core, and on our test molecules r²SCAN's 2p shifts of Al, Si, P and S were on average 6 to 7% larger than all-electron PySCF's, by up to 0.6 eV, and some metals' were off by as large a share or more. A small shift whose initial- and final-state parts nearly cancel can be off by a larger one. A member with unlike atoms of an element gives the sort that its note names. Unless the quantity names an element, that atom can be of another element from one member to the next, as the one that binds comes first. Outside metals each face has its own zero, its vacuum level, so a change of binding energy between faces includes that of their potentials, and spectra wouldn't show it as it stands. Members can differ in their site and coverage, and their own records have the known errors."], "members": [{"member": "bare Cu(111)", "note": "1s of O, bonded to 3 Cu of the surface", "r²SCAN": 528.66, "RPBE": 528.8, "PBEsol": 529.02}, {"member": "bare Co(0001)", "note": "1s of O, bonded to 3 Co of the surface", "r²SCAN": 529.22, "RPBE": 529.5, "PBEsol": 529.73}, {"member": "bare Ru(0001)", "note": "1s of O, bonded to 3 Ru of the surface; its own record has a doubt", "r²SCAN": 530.14, "RPBE": 530.27, "PBEsol": 530.49}, {"member": "Ru(0001), with a quarter layer of O in hcp hollows (2×2)", "note": "1s of O, bonded to 3 Ru of the surface", "r²SCAN": 530.0, "RPBE": 530.13, "PBEsol": 530.36}, {"member": "bare W(110)", "note": "1s of O, bonded to 3 W of the surface; its sort is unchecked against measurements", "r²SCAN": 530.5, "RPBE": 530.58, "PBEsol": 530.77}, {"member": "bare TiN(100)", "note": "1s of O, bonded to Ti of the surface; its sort is unchecked against measurements", "r²SCAN": 528.68, "RPBE": 528.72, "PBEsol": 528.83}, {"member": "TiN(111), with a full layer of O in the places of the next N, and H on one O in three", "note": "1s of O, bonded to 3 Ti of the surface; its sort is unchecked against measurements", "r²SCAN": 530.66, "RPBE": 530.5, "PBEsol": 530.7}], "agreement": {"margin": 0.1, "all methods": {"on_each_member's_sign": {"agree": 7, "disagree": 0}, "on_each_pair's_order": {"agree": 19, "disagree": 0, "too_close_to_tell": 2}}, "RPBE against r²SCAN": {"on_each_member's_sign": {"agree": 7, "disagree": 0}, "on_each_pair's_order": {"agree": 19, "disagree": 0, "too_close_to_tell": 2}, "mean_difference": 0.0914, "mean_absolute_difference_as_percent_of_the_mean_size": 0.0, "mean_absolute_difference_in_changes_between_members_as_percent_of_their_mean_size": 14.9}, "PBEsol against r²SCAN": {"on_each_member's_sign": {"agree": 7, "disagree": 0}, "on_each_pair's_order": {"agree": 19, "disagree": 0, "too_close_to_tell": 2}, "mean_difference": 0.291, "mean_absolute_difference_as_percent_of_the_mean_size": 0.1, "mean_absolute_difference_in_changes_between_members_as_percent_of_their_mean_size": 18.2}}}, {"quantity": "shift from free O3's O bonded to O, in eV", "methods_and_checks": ["Plane-wave PAW DFT in VASP 6.6.1, as the difference of total energies with and without a core hole, corrected on a surface for the hole's periodic images. Each functional takes the same structure, which r²SCAN+rVV10 in our DFT code relaxed, mostly from a learned potential's proposal. Each element's binding energies are tied to one measured line, so the functionals' agreement on their size shows little, and it's their changes between members that test them. The runs have a frozen core, and on our test molecules r²SCAN's 2p shifts of Al, Si, P and S were on average 6 to 7% larger than all-electron PySCF's, by up to 0.6 eV, and some metals' were off by as large a share or more. A small shift whose initial- and final-state parts nearly cancel can be off by a larger one. A member with unlike atoms of an element gives the sort that its note names. Unless the quantity names an element, that atom can be of another element from one member to the next, as the one that binds comes first. Outside metals each face has its own zero, its vacuum level, so a change of binding energy between faces includes that of their potentials, and spectra wouldn't show it as it stands. Members can differ in their site and coverage, and their own records have the known errors."], "members": [{"member": "bare Cu(111)", "note": "1s of O, bonded to 3 Cu of the surface; counted from free O3's O bonded to O", "r²SCAN": -8.24, "RPBE": -8.16, "PBEsol": -7.84}, {"member": "bare Co(0001)", "note": "1s of O, bonded to 3 Co of the surface; counted from free O3's O bonded to O", "r²SCAN": -7.52, "RPBE": -7.3, "PBEsol": -6.94}, {"member": "bare Ru(0001)", "note": "1s of O, bonded to 3 Ru of the surface; counted from free O3's O bonded to O; its own record has a doubt", "r²SCAN": -6.56, "RPBE": -6.44, "PBEsol": -6.11}, {"member": "Ru(0001), with a quarter layer of O in hcp hollows (2×2)", "note": "1s of O, bonded to 3 Ru of the surface; counted from free O3's O bonded to O", "r²SCAN": -6.54, "RPBE": -6.42, "PBEsol": -6.11}, {"member": "bare W(110)", "note": "1s of O, bonded to 3 W of the surface; counted from free O3's O bonded to O; its sort is unchecked against measurements", "r²SCAN": -6.34, "RPBE": -6.31, "PBEsol": -6.09}, {"member": "bare TiN(100)", "note": "1s of O, bonded to Ti of the surface; counted from free O3's O bonded to O; its sort is unchecked against measurements", "r²SCAN": -10.36, "RPBE": -10.23, "PBEsol": -10.04}, {"member": "TiN(111), with a full layer of O in the places of the next N, and H on one O in three", "note": "1s of O, bonded to 3 Ti of the surface; counted from free O3's O bonded to O; its sort is unchecked against measurements", "r²SCAN": -7.61, "RPBE": -7.73, "PBEsol": -7.52}, {"member": "β-Si₃N₄(0001) with 6.0 NH₂ and 6.0 NH per nm²", "note": "1s of O in O2, bonded to O, and to Si of the surface; counted from free O3's O bonded to O; its own record has a doubt; its sort is unchecked against measurements. Its energy was slow to settle, probably as electrons drifted into a level that the hole pulls down, so every functional's value may include some or all of that transfer.", "r²SCAN": -5.05, "HSE06": -5.13, "PBEsol": -4.94}, {"member": "amorphous SiO₂ with 4.1 Si–CH₃ per nm²", "note": "1s of O in O2, bonded to O, and to C of the surface; counted from free O3's O bonded to O; its own record has a doubt; its sort is unchecked against measurements. Its energy was slow to settle, probably as electrons drifted into a level that the hole pulls down, so every functional's value may include some or all of that transfer.", "r²SCAN": -3.07, "HSE06": -2.97, "PBEsol": -3.08}, {"member": "α-cristobalite SiO₂(101) with 2.4 OSiMe₃ and 2.4 OH per nm²", "note": "1s of O in O3, bonded to O, and to C of the surface; counted from free O3's O bonded to O; its own record has a doubt; its sort is unchecked against measurements. Its energy was slow to settle, probably as electrons drifted into a level that the hole pulls down, so every functional's value may include some or all of that transfer.", "r²SCAN": -2.73, "HSE06": -2.66, "PBEsol": -2.72}], "agreement": {"margin": 0.1, "all methods": {"on_each_member's_sign": {"agree": 10, "disagree": 0}, "on_each_pair's_order": {"agree": 41, "disagree": 0, "too_close_to_tell": 4}}, "PBEsol against r²SCAN": {"on_each_member's_sign": {"agree": 10, "disagree": 0}, "on_each_pair's_order": {"agree": 41, "disagree": 0, "too_close_to_tell": 4}, "mean_difference": 0.263, "mean_absolute_difference_as_percent_of_the_mean_size": 4.1, "mean_absolute_difference_in_changes_between_members_as_percent_of_their_mean_size": 9.1}, "RPBE against r²SCAN": {"on_each_member's_sign": {"agree": 7, "disagree": 0}, "on_each_pair's_order": {"agree": 19, "disagree": 0, "too_close_to_tell": 2}, "mean_difference": 0.0829, "mean_absolute_difference_as_percent_of_the_mean_size": 1.5, "mean_absolute_difference_in_changes_between_members_as_percent_of_their_mean_size": 7.6}, "HSE06 against r²SCAN": {"on_each_member's_sign": {"agree": 3, "disagree": 0}, "on_each_pair's_order": {"agree": 3, "disagree": 0}, "mean_difference": 0.03, "mean_absolute_difference_as_percent_of_the_mean_size": 2.3, "mean_absolute_difference_in_changes_between_members_as_percent_of_their_mean_size": 7.8}}}, {"quantity": "shift from the substrate's own line, of a surface atom that the species has changed, in eV", "methods_and_checks": ["Plane-wave PAW DFT in VASP 6.6.1, as the difference of total energies with and without a core hole, corrected on a surface for the hole's periodic images. Each functional takes the same structure, which r²SCAN+rVV10 in our DFT code relaxed, mostly from a learned potential's proposal. Each element's binding energies are tied to one measured line, so the functionals' agreement on their size shows little, and it's their changes between members that test them. The runs have a frozen core, and on our test molecules r²SCAN's 2p shifts of Al, Si, P and S were on average 6 to 7% larger than all-electron PySCF's, by up to 0.6 eV, and some metals' were off by as large a share or more. A small shift whose initial- and final-state parts nearly cancel can be off by a larger one. A member with unlike atoms of an element gives the sort that its note names. Unless the quantity names an element, that atom can be of another element from one member to the next, as the one that binds comes first. Outside metals each face has its own zero, its vacuum level, so a change of binding energy between faces includes that of their potentials, and spectra wouldn't show it as it stands. Members can differ in their site and coverage, and their own records have the known errors."], "members": [{"member": "bare Cu(111)", "note": "2p3/2 of surface Cu bonded to 9 Cu, and to O of the species", "r²SCAN": -0.39, "RPBE": -0.37, "PBEsol": -0.37}, {"member": "bare Co(0001)", "note": "2p3/2 of surface Co bonded to 9 Co, and to O of the species; its own record has a doubt", "r²SCAN": 0.07, "RPBE": 0.03, "PBEsol": 0.02}, {"member": "bare Ru(0001)", "note": "3d5/2 of surface Ru bonded to 9 Ru, and to O of the species; its own record has a doubt", "r²SCAN": -0.03, "RPBE": -0.04, "PBEsol": -0.03}, {"member": "Ru(0001), with a quarter layer of O in hcp hollows (2×2)", "note": "3d5/2 of surface Ru bonded to 9 Ru, and to O of the species", "r²SCAN": -0.14, "RPBE": -0.13, "PBEsol": -0.12}, {"member": "bare W(110)", "note": "4f7/2 of surface W bonded to 10 W, and to 2 O of the species; its sort is unchecked against measurements", "r²SCAN": 0.25, "RPBE": 0.22, "PBEsol": 0.22}, {"member": "bare TiN(100)", "note": "2p3/2 of surface Ti bonded to 5 N, and to O of the species; its sort is unchecked against measurements", "r²SCAN": 0.15, "RPBE": 0.06, "PBEsol": 0.0}, {"member": "TiN(111), with a full layer of O in the places of the next N, and H on one O in three", "note": "2p3/2 of surface Ti bonded to 3 O, and to 2 O of the species; its sort is unchecked against measurements", "r²SCAN": 1.38, "RPBE": 1.19, "PBEsol": 1.12}, {"member": "β-Si₃N₄(0001) with 6.0 NH₂ and 6.0 NH per nm²", "note": "2p3/2 of surface Si bonded to 3 N, and to O of the species; its sort is unchecked against measurements", "r²SCAN": 0.4, "HSE06": 0.41, "PBEsol": 0.39}, {"member": "amorphous SiO₂ with 4.1 Si–CH₃ per nm²", "note": "2p3/2 of surface Si bonded to 3 O, and to O of the species; its sort is unchecked against measurements", "r²SCAN": -0.15, "HSE06": -0.11, "PBEsol": -0.13}, {"member": "α-cristobalite SiO₂(101) with 2.4 OSiMe₃ and 2.4 OH per nm²", "note": "2p3/2 of surface Si bonded to O and 2 C, and to O of the species; its sort is unchecked against measurements", "r²SCAN": -1.34, "HSE06": -1.31, "PBEsol": -1.21}], "agreement": {"margin": 0.1, "all methods": {"on_each_member's_sign": {"agree": 7, "disagree": 0, "too_close_to_tell": 3}, "on_each_pair's_order": {"agree": 38, "disagree": 0, "too_close_to_tell": 7}}, "PBEsol against r²SCAN": {"on_each_member's_sign": {"agree": 7, "disagree": 0, "too_close_to_tell": 3}, "on_each_pair's_order": {"agree": 38, "disagree": 0, "too_close_to_tell": 7}, "mean_difference": -0.031, "mean_absolute_difference_as_percent_of_the_mean_size": 16.0, "mean_absolute_difference_in_changes_between_members_as_percent_of_their_mean_size": 15.8}, "RPBE against r²SCAN": {"on_each_member's_sign": {"agree": 4, "disagree": 0, "too_close_to_tell": 3}, "on_each_pair's_order": {"agree": 16, "disagree": 0, "too_close_to_tell": 5}, "mean_difference": -0.0471, "mean_absolute_difference_as_percent_of_the_mean_size": 16.2, "mean_absolute_difference_in_changes_between_members_as_percent_of_their_mean_size": 13.7}, "HSE06 against r²SCAN": {"on_each_member's_sign": {"agree": 3, "disagree": 0}, "on_each_pair's_order": {"agree": 3, "disagree": 0}, "mean_difference": 0.0267, "mean_absolute_difference_as_percent_of_the_mean_size": 4.2, "mean_absolute_difference_in_changes_between_members_as_percent_of_their_mean_size": 1.7}}}, {"quantity": "O 1s binding energy from the clean face's vacuum level, in eV", "methods_and_checks": ["Plane-wave PAW DFT in VASP 6.6.1, as the difference of total energies with and without a core hole, corrected on a surface for the hole's periodic images. Each functional takes the same structure, which r²SCAN+rVV10 in our DFT code relaxed, mostly from a learned potential's proposal. Each element's binding energies are tied to one measured line, so the functionals' agreement on their size shows little, and it's their changes between members that test them. The runs have a frozen core, and on our test molecules r²SCAN's 2p shifts of Al, Si, P and S were on average 6 to 7% larger than all-electron PySCF's, by up to 0.6 eV, and some metals' were off by as large a share or more. A small shift whose initial- and final-state parts nearly cancel can be off by a larger one. A member with unlike atoms of an element gives the sort that its note names. Unless the quantity names an element, that atom can be of another element from one member to the next, as the one that binds comes first. Outside metals each face has its own zero, its vacuum level, so a change of binding energy between faces includes that of their potentials, and spectra wouldn't show it as it stands. Members can differ in their site and coverage, and their own records have the known errors."], "members": [{"member": "β-Si₃N₄(0001) with 6.0 NH₂ and 6.0 NH per nm²", "note": "1s of O in O2, bonded to O, and to Si of the surface; its own record has a doubt; its sort is unchecked against measurements. Its energy was slow to settle, probably as electrons drifted into a level that the hole pulls down, so every functional's value may include some or all of that transfer.", "r²SCAN": 536.7, "HSE06": 536.62, "PBEsol": 536.84}, {"member": "amorphous SiO₂ with 4.1 Si–CH₃ per nm²", "note": "1s of O in O2, bonded to O, and to C of the surface; its own record has a doubt; its sort is unchecked against measurements. Its energy was slow to settle, probably as electrons drifted into a level that the hole pulls down, so every functional's value may include some or all of that transfer.", "r²SCAN": 538.68, "HSE06": 538.79, "PBEsol": 538.69}, {"member": "α-cristobalite SiO₂(101) with 2.4 OSiMe₃ and 2.4 OH per nm²", "note": "1s of O in O3, bonded to O, and to C of the surface; its own record has a doubt; its sort is unchecked against measurements. Its energy was slow to settle, probably as electrons drifted into a level that the hole pulls down, so every functional's value may include some or all of that transfer.", "r²SCAN": 539.02, "HSE06": 539.1, "PBEsol": 539.05}], "agreement": {"margin": 0.1, "all methods": {"on_each_member's_sign": {"agree": 3, "disagree": 0}, "on_each_pair's_order": {"agree": 3, "disagree": 0}}, "HSE06 against r²SCAN": {"on_each_member's_sign": {"agree": 3, "disagree": 0}, "on_each_pair's_order": {"agree": 3, "disagree": 0}, "mean_difference": 0.0367, "mean_absolute_difference_as_percent_of_the_mean_size": 0.0, "mean_absolute_difference_in_changes_between_members_as_percent_of_their_mean_size": 8.2}, "PBEsol against r²SCAN": {"on_each_member's_sign": {"agree": 3, "disagree": 0}, "on_each_pair's_order": {"agree": 3, "disagree": 0}, "mean_difference": 0.06, "mean_absolute_difference_as_percent_of_the_mean_size": 0.0, "mean_absolute_difference_in_changes_between_members_as_percent_of_their_mean_size": 5.6}}}]}